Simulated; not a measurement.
{"formula": "ScAu8Ga2", "space_group": "C2/m", "property": "Bader charges", "method": {"name": "r²SCAN, with Bader's analysis of the density", "program": "our DFT code", "known_error": "In our tests on over 100 crystals, our DFT code's and VASP's mean charges of an element differed by 0.01 e in the median, and by about 0.3 e at most, in perchlorates, where our DFT code's match a calculation with all the electrons."}, "notes": ["Sites are numbered by element in the order of the structure's list, and are given only where an element's atoms differ by 0.05 e or more.", "A Bader charge is not an oxidation state: in a salt it's usually smaller, and in an alloy it also counts how the atoms share the space.", "Our own script averages the atoms' charges, and gives any maximum of the density on a bond between two like atoms of a non-metal or metalloid to those atoms.", "Electrons between the atoms, as in an electride, count as an atom's unless the density has a maximum there.", "The values leave out spin–orbit coupling."], "caution": "The crystal's structure or ground state is in some doubt; see the notes after the results.", "values": {"mean_charges_e": {"Sc": 1.73, "Au": -0.4, "Ga": 0.76}, "charges_of_unlike_sites_e": {"Au1": -0.45, "Au2": -0.36, "Au3": -0.44, "Au4": -0.37}, "mean_basin_volumes_Å3": {"Sc": 10.1, "Au": 20.4, "Ga": 12.8}}, "structure": {"cell": {"a": 16.022, "b": 3.706, "c": 7.096, "beta": 109.54}, "sites": [["Sc", "2a", 0, 0, 0], ["Au", "4i", 0.1282, 0, 0.4181], ["Au", "4i", 0.155, 0, 0.8329], ["Au", "4i", 0.3515, 0, 0.8743], ["Au", "4i", 0.4872, 0, 0.2934], ["Ga", "4i", 0.2774, 0, 0.3301]], "relaxed_in": "r²SCAN", "starting_structure": "a calculated one from the Alexandria database"}, "ground_state": {"method": "r²SCAN", "program": "our DFT code", "energy_above_hull_meV_per_atom": 57, "magnetic_order": "none"}, "notes_on_the_results": {"notes": ["The remaining notes are on the crystal's structure and ground state.", "The crystal's relaxation moved far from the starting structure."]}, "run_times": {"this_property": ["Our DFT code, r²SCAN single point with Bader charges (11 atoms, 450 k-points): 30 s on 16 vCPUs (Intel Xeon)."]}}